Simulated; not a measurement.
{"formula": "Tl", "space_group": "P6_3/mmc", "property": "relaxed structure and ground state", "method": {"name": "vdW-DF-cx", "program": "VASP 6.6.1", "in_general": "The crystal is relaxed with density functional theory in VASP, a plane-wave PAW code, using vdW-DF-cx, a nonlocal van der Waals functional, with spin. DFT starts from a learned potential's guess (PET-MAD or PET-OMat) where that lies near the starting structure, and from the starting structure too where the guess goes far. A few collinear magnetic orders are tried wherever a moment survives, and the relaxation keeps the starting symmetry unless such an order lowers it. All this is at 0 K, for perfectly ordered crystals, without zero-point energy, spin–orbit coupling or a Hubbard U. VASP gives the energies, forces and stresses, and our own optimiser moves the atoms and the cell, with the stress corrected for the finite cutoff."}, "values": {"volume_Å3_per_atom": 28.8, "density_g_per_cm3": 11.78, "formation_energy_eV_per_atom": 0.0, "band_gap_eV": 0.0, "magnetic_order": "none"}, "structure": {"cell": {"a": 3.473, "c": 5.513}, "sites": [["Tl", "2c", "1/3", "2/3", 0.25]], "relaxed_in": "vdW-DF-cx", "starting_structure": "a measured one from the Crystallography Open Database", "before_relaxation": {"space_group": "P6_3/mmc", "cell": {"a": 3.456, "c": 5.525}, "sites": [["Tl", "2c", "1/3", "2/3", 0.25]]}}, "measured": ["Measured at 297 K: a = 3.456 Å and c = 5.525 Å (Wyckoff, Crystal Structures, volume 1, 1963; COD 9008519). The relaxed volume is 0.8% larger."], "notes_on_the_results": {"notes": ["Relaxed Tl: space group P6_3/mmc, 2 atoms in the primitive cell, 28.80 Å³ per atom, 11.78 g/cm³", "Neighbours: Tl has 12 Tl (6 at 3.41 and 6 at 3.47 Å) [anticuboctahedron].", "Formation energy: 0.000 eV per atom, from hcp Tl (space group P6_3/mmc).", "Magnetism: no moments survive from a start with parallel spins.", "Band gap (vdW-DF-cx): none, so it is a metal. The density of states at the Fermi level, averaged over about 0.1 eV, is 0.39 per eV per atom."]}, "run_times": {"this_calculation": ["VASP, vdW-DF-cx single point (2 atoms, 108 k-points, spin-polarised, light settings): 17 s on 16 vCPUs (AMD EPYC).", "The learned potential PET-OMat, finite-difference Hessian to precondition DFT's relaxation, 2 runs (2 atoms): 9 to 12 s each on 4 vCPUs (AMD EPYC).", "VASP, vdW-DF-cx relaxation, 2 runs (2 atoms, 5 steps): 97 s (1,008 k-points) and 2.2 min (2,250 k-points) on 16 vCPUs.", "VASP, vdW-DF-cx single point with band energies (2 atoms, 847 k-points, bands at 174 k-points): 43 s on 16 vCPUs (AMD EPYC).", "Together these used 78 vCPU-minutes."]}}